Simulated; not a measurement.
{"formula": "Co3P2", "space_group": "P-4m2", "property": "magnetocrystalline anisotropy and orbital moments", "method": {"name": "r²SCAN with spin–orbit coupling, in the projected form, by second variation, summed by tetrahedra, without the spins' canting", "program": "dft", "known_error": "On 20 ferromagnetic metals in our tests, given their measured structures and orders, it had the measured easy direction for 16 and the anisotropy constant within a factor of two for 10, but another order can reverse its sign. r²SCAN has no unique form for spins that can tilt. On 60 random magnets with small cells, in the DFT code but with smearing, older PAW data and coarser k-meshes, the spin–orbit part in its multicollinear form, which we trust less, differed from the projected form's by a median of 21%, and had the other sign for 6."}, "notes": ["The anisotropy is for 0 K, and includes the dipolar energy. We haven't tested the orbital moments against measurements.", "An element's sites are numbered as they come in the structure.", "The remaining notes are on the crystal's structure and ground state.", "r²SCAN puts the magnetic metals Cr, Fe and Co too low in energy beside many of their compounds, so one that has been made can seem unstable, most of all where that element is among its competing phases."], "caution": "Some of these results are doubtful; see the notes after them.", "structure": {"cell": {"a": 3.125, "c": 5.756}, "sites": [["Co", "1a", 0, 0, 0], ["Co", "2g", 0, 0.5, 0.3666], ["P", "2g", 0, 0.5, 0.745]], "relaxed_in": "r²SCAN", "starting_structure": "a calculated one from the Alexandria database"}, "values": {"anisotropy_constant_MJ_per_m3": 0.081, "anisotropy_energy_meV_per_magnetic_atom": 0.0095, "easy_axis": "c", "direction_is_clear_of_the_k_point_error": false, "spin_magnetisation_T": 0.07, "orbital_moments_μB": {"spins along c": {"Co1": 0.007, "Co2": 0.007}, "spins along a": {"Co1": 0.006, "Co2": 0.006}}}, "ground_state": {"method": "r²SCAN", "program": "dft", "energy_above_hull_meV_per_atom": 76, "magnetic_order": "ferromagnetic", "kind_of_order_is_decided_in_this_method": false}, "notes_on_the_results": {"notes": ["Spin–orbit coupling is added to the collinear state by second variation. In r²SCAN the spin moments within atomic spheres are Co1 0.15, Co2 0.10 μB.", "The easy axis comes out as c. Spins at right angles to it, along a, cost 0.0095 meV per magnetic atom more, so K = 0.081 MJ/m³, to within about 0.042 from the k-points and how they are summed. K is too near its error, so which direction is easier isn't settled.", "In meV per magnetic atom, the energy along a less that along c is made of +0.0066 from spin–orbit coupling in second variation with smearing, +0.0028 from removing the smearing and +0.0000 from the dipolar fields between the atoms (without a sample's shape). Half the change in each element's spin–orbit energy is Co +0.0063, P −0.0006. That splits what two elements cause together equally between them, and would add up to the first part if second order were exact.", "Orbital moments are means over a site's atoms, projected on orthogonalised (Löwdin) atomic orbitals, in second variation, and positive where parallel to the atom's spin.", "The anisotropy field 2|K|/M would be 3.03 T and the hardness 4.75, but no field, magnetic hardness or energy product is given as a value, since K's sign isn't settled.", "The dipolar part is summed over the spin density of the run without spin–orbit coupling. It leaves out each atom's field on itself, taking an atom to be all the points that lie nearest to it.", "In its projected form, r²SCAN sees the spin density only along the direction that is being tested, so a tilt of the spins away from that direction has no exchange field. Symmetry lets the spins cant when they lie along some of these directions. The projected form leaves out the energy of that canting, which can exceed the whole anisotropy, and reverse its sign.", "The finest k-mesh has 6,912 points. The directions' energies are summed on it by tetrahedra, which have no smearing but converge more slowly with the k-mesh. The density, the spin and orbital moments and the elements' shares have a Gaussian smearing of 0.1 eV. The PAW data and the cutoff, of 561 eV, are the defaults of the DFT code.", "The remaining notes are on the crystal's structure and ground state.", "The magnetic order is undecided, since the lowest states are too close to rank with confidence. DFT often gives a metal weak moments that the real one lacks, so this one's may not be real."]}, "run_times": {"this_property": ["r²SCAN single point (5 atoms, 864 k-points, spin-polarised): 13 s on 4 vCPUs (Intel Xeon).", "NumPy and SciPy, dipolar sum over the spin density: 2 s on 4 vCPUs (Intel Xeon).", "r²SCAN single point with force-theorem magnetic anisotropy, continued from the converged state (5 atoms, 864 k-points, 6,912-point k-mesh for the non-self-consistent bands, spin-polarised): 87 s on 4 vCPUs (Intel Xeon).", "Together these used 6.8 vCPU-minutes."]}}